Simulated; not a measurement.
{"formula": "KMnF4", "space_group": "P2_1/c", "property": "relaxed structure and formation energy", "method": {"name": "r²SCAN+U (U = 1.7 eV on Mn)", "program": "dft", "known_error": "On oxides and halides with a U in our tests, it missed measured formation enthalpies by 0.03 eV per atom and volumes by 1% on average. Its competing phases and elements may have used any of our builds. Put on one zero, their energies agreed within 0.13 meV per atom in nine of ten, but about one magnetic run in fifty ended in another state."}, "notes": ["A learned potential took the relaxation's first steps, and DFT finished it. No distortion of lower symmetry was looked for, except any that an order of spins or orbitals brings, so the crystal may be unstable against one.", "The hull is built from a list of measured and predicted phases of these elements, in the same method. Most of those were relaxed by a learned potential and then loosely by DFT, which in a few left the potential's cell as it was.", "The energies of the metals with a U, and of O₂, F₂ and Cl₂, each have a shift that is fitted to measured formation enthalpies.", "In our tests on fluorides of Cr and Co, the method favoured the metal's higher valence by about 0.2 eV per metal atom, which bears on the energy above the hull.", "A label such as Mn1 counts that element's sites, in the structure's order.", "The formation energy is relative to bcc K, Mn's fitted energy and F₂'s fitted energy.", "In our tests on five chlorides and bromides, the gap in r²SCAN with a U was up to 1.5 eV too narrow. We have tested no fluoride, whose gap may be several eV too narrow.", "r²SCAN+U can choose the wrong magnetic order, or give one to a crystal that really has none."], "caution": "Some of these results are doubtful; see the notes after them.", "structure": {"cell": {"a": 5.753, "b": 7.673, "c": 7.731, "beta": 90.62}, "sites": [["K", "4e", 0.4867, 0.1932, 0.2466], ["Mn", "2a", 0, 0, 0], ["Mn", "2c", 0, 0, 0.5], ["F", "4e", 0.0978, 0.5205, 0.2332], ["F", "4e", 0.1214, 0.2305, 0.0018], ["F", "4e", 0.2907, 0.5624, 0.9338], ["F", "4e", 0.2896, 0.5785, 0.5555]], "relaxed_in": "r²SCAN+U (U = 1.7 eV on Mn)", "before_relaxation": {"source": "a measured one from the Crystallography Open Database", "space_group": "P2_1/c", "cell": {"a": 5.789, "b": 7.657, "c": 7.706, "beta": 90.43}, "sites": [["K", "4e", 0.4885, 0.1977, 0.2458], ["Mn", "2a", 0, 0, 0], ["Mn", "2c", 0, 0, 0.5], ["F", "4e", 0.0952, 0.5193, 0.237], ["F", "4e", 0.115, 0.2359, 0.0033], ["F", "4e", 0.2883, 0.5611, 0.9362], ["F", "4e", 0.2884, 0.5761, 0.5554]]}}, "values": {"formation_energy_eV_per_atom": -2.971, "energy_above_hull_meV_per_atom": 0, "band_gap_eV": 2.04, "gap_is_direct": false, "least_direct_gap_eV": 2.06, "density_g_per_cm3": 3.31, "volume_Å3_per_atom": 14.22, "magnetic_order": "ferromagnetic", "kind_of_order_is_decided_in_this_method": false, "net_moment_μB_per_formula_unit": 4.0, "dimensions_of_bonding": 3, "is_polar": false, "nearest_neighbours_Å": {"Mn–F": 1.82, "K–F": 2.65}, "neighbours": {"K": "10 F (9 at 2.65 to 2.96 and 1 at 3.36 Å) [1 more F at 3.62 Å]", "Mn1 and Mn2": "6 F (4 at 1.82 to 1.90 and 2 at 2.15 to 2.18 Å) [MnF₆ octahedron, uneven bonds]", "F1": "2 Mn at 1.89 and 2.15 Å (146° apart) and 2 K at 2.74 and 3.36 Å", "F2": "2 Mn at 1.90 and 2.18 Å (140° apart) and 2 K at 2.83 and 2.96 Å", "F3 and F4": "1 Mn at 1.82 Å and 3 K at 2.65 to 2.95 Å"}, "shortest_distances_of_other_pairs_Å": {"K–Mn": 3.68, "Mn–Mn": 3.84, "K–K": 3.84}, "lowest_mixture_of_other_formulas": [{"formula": "K2MnF6", "space_group": "P6_3mc", "share_of_atoms": 0.5, "formation_energy_eV_per_atom": -2.936, "structure_is_from": "the Materials Project"}, {"formula": "K3Mn5F15", "space_group": "P4/mbm", "share_of_atoms": 0.365, "formation_energy_eV_per_atom": -2.978, "structure_is_by_analogy": true}, {"formula": "KMn4F12", "space_group": "R-3", "share_of_atoms": 0.135, "formation_energy_eV_per_atom": -2.878, "structure_is_by_analogy": true}], "energy_above_that_mixture_meV_per_atom": -28}, "measured": ["Measured at an unlisted temperature: a = 5.789 Å, b = 7.657 Å, c = 7.706 Å and β = 90.43° (Morón et al., Physica B Condensed Matter, 1992; COD 1006039). The relaxed volume is 0.1% smaller. In the measured cell, the relaxed fractional coordinates put every atom within 0.06 Å of its measured place.", "The measured magnetic order is antiferromagnetic, down to 1.5 K, by neutron diffraction, on a powder (quoted by Moron et al., Physical Review B, 1995).", "The measured Néel temperature is 5.2 K (quoted by Moron et al., Physical Review B, 1995).", "A real order can be non-collinear, or repeat over a longer distance than any of the few arrangements that are calculated.", "Measured: volume 14.15 Å³/atom (293 K, diffraction).", "Measured: volume 14.23 Å³/atom (diffraction)."], "notes_on_the_results": {"notes": ["Through its 6 F, each Mn shares corners with 4 Mn (Mn–F–Mn 140 to 146°). That count leaves out K.", "Another structure of this formula, one built by analogy with a form of CsMnF₄, in space group P4/n, lies 13 meV per atom above the crystal.", "The relaxed crystal is itself among the listed phases, one from the Materials Project, and the Materials Project or the COD lists a sample in its space group.", "The magnetic order is undecided, since the lowest states are too close to rank with confidence.", "Occupations of the d shells' natural orbitals, out of 1 for each spin, with U = 1.7 eV on Mn: Mn1, majority 1.00, 0.99 × 2, 0.97, 0.37 and minority 0.22, 0.11, 0.09, 0.07, 0.05; Mn2, majority 1.00, 0.99 × 2, 0.98, 0.38 and minority 0.22, 0.11, 0.09, 0.07, 0.05.", "The electrons with a U may settle in several states, and this is the lowest that a search found in this cell.", "The band gap is indirect, from Γ to a point near k = (0.5, 0.25, 0). Both edges of the gap belong to the majority spin. The least direct gap within one spin lies at the zone-boundary point k = (0.5, 0, 0). Here k is in the reciprocal axes of the conventional cell."]}, "run_times": {"relaxation_and_ground_state": ["The learned potential PET-OMat, first guess at the structure, which DFT may not use (24 atoms): 9 s on 4 vCPUs (Intel Xeon).", "r²SCAN+U single point, 28 runs (spin-polarised): from 8 s (24 atoms, 36 k-points) to 26 s (48 atoms, 16 k-points, light settings) on 16 vCPUs (AMD EPYC), summing to 7.5 min.", "r²SCAN+U single point, 2 runs (24 atoms, 16 k-points, spin-polarised, light settings): 11 to 15 s each on 4 vCPUs (AMD EPYC).", "r²SCAN+U search for the lowest filling of the orbitals, 2 runs (24 atoms, 12 k-points, spin-polarised, light settings): 24 to 34 s each on 4 vCPUs (AMD EPYC).", "r²SCAN+U relaxation, 3 runs (spin-polarised): from 22 s (24 atoms, 36 k-points, 7 steps) to 81 s (48 atoms, 64 k-points, 4 steps) on 16 vCPUs (AMD EPYC), summing to 2.6 min.", "r²SCAN+U single point with band energies, 2 runs (24 atoms, 128 k-points, spin-polarised): 37 s (bands at 35 k-points) and 40 s (bands at 73 k-points) on 16 vCPUs (AMD EPYC).", "Together these used 3.2 vCPU-hours."]}}